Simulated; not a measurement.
{"formula": "Pr4O4(PO4)Cl", "space_group": "Pmn2_1", "property": "elastic stiffness", "method": {"name": "r²SCAN, from the stresses under small strains with the atoms relaxed, at 0 K", "program": "our DFT code", "known_error": "In our tests of r²SCAN on semiconductors and insulators without moments, the bulk modulus was typically 6% from the measured one (167 crystals), and the shear modulus 4%, mostly too high (57)."}, "notes": ["The remaining notes are on the crystal's structure and ground state.", "Pr is calculated as trivalent, with its 4f electrons held in the core, so their moment and levels are left out. Its PAW file is pslibrary's, regenerated with an added f projector that was set by agreement with VASP.", "Pr's filled 4f level can really lie above the anions' bands, and narrow the gap greatly.", "The gap in r²SCAN is usually too narrow, unless a real 4f level lies inside it."], "caution": "Some of these results are doubtful; see the notes after them.", "structure": {"cell": {"a": 13.161, "b": 5.824, "c": 5.885}, "sites": [["Pr", "4b", 0.1599, 0.0116, 0], ["Pr", "4b", 0.1668, 0.4927, 0.4717], ["P", "2a", 0, 0.5271, 0.9393], ["O", "2a", 0, 0.4392, 0.69], ["O", "2a", 0, 0.7919, 0.9326], ["O", "4b", 0.0944, 0.4359, 0.064], ["O", "4b", 0.2335, 0.7548, 0.7406], ["O", "4b", 0.2531, 0.7589, 0.2329], ["Cl", "2a", 0, -0.0221, 0.4057]], "relaxed_in": "r²SCAN", "starting_structure": "a calculated one from the Materials Project"}, "values": {"bulk_modulus_GPa": null, "shear_modulus_GPa": null, "young_modulus_GPa": null, "poisson_ratio": null, "elastically_stable": null, "elastic_constants_GPa": null, "density_g_per_cm3": 5.58}, "ground_state": {"method": "r²SCAN", "program": "our DFT code", "energy_above_hull_meV_per_atom": 2, "magnetic_order_without_4f_moments": "none"}, "notes_on_the_results": {"notes": ["A strain of about 1% moves atoms by up to 0.23 Å, too far for the stresses to be taken as linear in it, so there are no reliable elastic constants. The crystal is very soft along that motion, or unstable. Atoms of the site Cl move furthest, one of them roughly along [120], under the strain ε₂ = +1%, ε₅ = −1.5% (x along a and y in the plane of a and b).", "A linear fit to the stresses all the same gives, in GPa, C₁₁ = 143, C₁₂ = 74.8, C₁₃ = 80.2, C₂₂ = 108, C₂₃ = 61.6, C₃₃ = 186, C₄₄ = 55.3, C₅₅ = 32.3, C₆₆ = 26.9 (atoms relaxed under strains of about 1%, x along a and y in the plane of a and b). Hill's mean of those gives a bulk modulus of 93.9 GPa and a shear modulus of 35.7 GPa. These numbers may be far off, and don't count as results.", "The remaining notes are on the crystal's structure and ground state.", "The crystal's relaxation moved far from the starting structure."]}, "run_times": {"this_property": ["Our DFT code, r²SCAN relaxation in a fixed cell for the elastic constants, 6 runs (28 atoms, 48 k-points): from 44 s (5 steps) to 56 s (8 steps) on 16 vCPUs (Intel Xeon), summing to 5.2 min."]}}